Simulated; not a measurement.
{"title": "Later ligand exchange, on hydroxylated monoclinic HfO₂(-111), with 2.3 terminal OH and 2.3 bridging OH per nm²: first ZrCl₄ binds at O–H and loses Cl as HCl; and in this step the grafted group loses Cl as HCl to another O–H", "sort": "later ligand exchange", "process": "Steps of this sort occur in a precursor's half-cycle of atomic layer deposition. These molecules and this surface are one of many combinations that were calculated for comparison, and need not be a working process.", "equation": "O–H* + O–ZrCl₃* → (O)₂ZrCl₂* + HCl", "notation": "A star marks what is bound to the surface. The atoms before a grafted atom count the surface's hydrogens that its ligands have taken, and it may be bonded to more.", "surface": "hydroxylated monoclinic HfO₂(-111), with 2.3 terminal OH and 2.3 bridging OH per nm², carrying the product of O–H* + ZrCl₄ → O–ZrCl₃* + HCl. Its Zr atom is bonded to two O and one OH of the face's own", "molecules": ["ZrCl₄, zirconium tetrachloride", "HCl, hydrogen chloride"], "series": [{"series": "on several surfaces: first ZrCl₄ binds at X–H and loses Cl as HCl; and in this step the grafted group loses Cl as HCl to another X–H", "what_changes": "the surface", "here": "hydroxylated monoclinic HfO₂(-111), with 2.3 terminal OH and 2.3 bridging OH per nm²"}, {"series": "on hydroxylated monoclinic HfO₂(-111), with 2.3 terminal OH and 2.3 bridging OH per nm²: first MCl₄ binds at O–H and loses Cl as HCl; and in this step the grafted group loses Cl as HCl to another O–H", "what_changes": "the central atom M", "here": "Zr"}, {"series": "on hydroxylated monoclinic HfO₂(-111), with 2.3 terminal OH and 2.3 bridging OH per nm²: first ZrL₄ binds at O–H and loses L as HL; and in this step the grafted group loses L as HL to another O–H", "what_changes": "the ligand L", "here": "Cl"}, {"series": "on hydroxylated monoclinic HfO₂(-111), with 2.3 terminal OH and 2.3 bridging OH per nm²: ZrCl₄ loses one Cl after another, the first as it arrives from the gas", "what_changes": "the number of ligands already lost", "here": 1}], "method": {"slab": "The slab was cut from the bulk crystal, with 3 trilayers, of which the lowest is held. Water was split on it, at places that were sought with the learned potential PET-MAD and ranked in r²SCAN+rVV10. Its back has the same ending, which is held too. The cell has r²SCAN+rVV10's own lattice constants. A terminal OH can lean over to bridge two Hf at almost no change of energy, so an adsorbate can move it. On the like face of ZrO₂ every OH is bridging. For this record DFT relaxed all but the 45 held atoms of the slab's 129 (Hf₃₆ZrH₁₁O₇₈Cl₃), in a periodic cell of 11.87 by 12.09 Å at 114° (1.31 nm²) that is 27.5 Å high. Any DFT that went into making the slab beforehand, as for its lattice constants, was done in our DFT code, another plane-wave PAW code.", "dft": "Plane-wave PAW DFT in VASP 6.6.1, with a cutoff of 500 eV, the Γ point alone, Gaussian smearing of 0.01 eV and a dipole correction. Each gas is one molecule in a box, at the same cutoff. The PAW datasets are VASP's Cl_h, H_GW, Hf_sv_GW, O_GW_new and Zr_sv_GW, whose projectors are applied in real space on slabs. Structures were converged on r²SCAN+rVV10's own forces, to 0.03 eV/Å unless a doubt says otherwise, by our optimiser, in which a learned potential only chooses the next point. Each energy is then a single point from a fresh start, with its total moment held at a whole number. Where a closed shell on a slab had orbitals that polarise easily, or a narrow gap, a start with opposed moments was tried too, and a triplet if that won, if the gap was narrow or, in r²SCAN+rVV10, if one atom had filled and empty levels close together. A molecule with a small gap was tried at other total moments. Other methods began from r²SCAN+rVV10's moments, and on a slab kept an open shell's total. The lowest state is given, and that search can miss a lower one. The values in HSE06-D3(BJ), rev-vdW-DF2 and RPBE are such single points on r²SCAN+rVV10's structures, and not those methods' own minima or saddles. RPBE has no dispersion term, so can put a state that dispersion binds, as it does a large adsorbed molecule, far too high. Short launches in RPBE start each run, seed its spins, and print the charges of r²SCAN+rVV10's orbitals, which they then hold still. Their energies and forces, of which VASP can warn, aren't used.", "search": "Paths were searched with the potential PET-MAD (PET-MAD-S 1.6, learned from r²SCAN without spin), with D3(BJ) added. From 12 choices of reacting atoms it relaxed 199 poses with the bonds half made, tried to climb from 33 of them to saddles, and drove the bonds from 20 other starts, and found 19 paths, repeats included. The choices were of these sorts: at an OH bonded to two Hf and one Zr, with that group's own hydrogen; with the proton of an OH bonded to one Hf, the Zr keeping the bonds that it has; with the proton of an OH bonded to two Hf, the Zr keeping the bonds that it has. A second learned potential made 156 further searches for saddles. The path that is given began as the second potential's proposal. 5 of the lowest paths were then tried in DFT. The record gives one that runs downhill from the gas if there is one, and otherwise the lowest, preferring those without side reactions. Each saddle has a negative curvature in DFT, and was followed down on both sides. A lower path, or another reaction altogether, may exist.", "zero_point_terms": "They are harmonic, from the vibrations of 10 atoms at and around the reacting bonds, with all the others held. Each is for r²SCAN+rVV10's own states, and needn't suit a method whose value is between others. DFT's are from central differences of 0.03 Å, which soften the turning of an X–H, so that a free H₂'s or HF's reads up to about 200i cm⁻¹. "}, "known_errors": ["This sort of step missed our check against measurements. Against 4 measured apparent activation energies, of silanes with silica's OH and of water with Al–CH₃, with zero-point terms added, r²SCAN+rVV10 was off by 0.27 eV on average (31% of their mean size), and too low in 2. On the same structures the error was 0.26 eV (30%) in HSE06-D3(BJ), 0.28 eV (33%) in rev-vdW-DF2, 0.48 eV (56%) in RPBE. Of 5 differences over 0.3 eV between those cases, r²SCAN+rVV10 had the right sign in 3, and was off by 0.45 eV (55%) on average. One reference was measured in supercritical CO₂, and one is our slope through two measured rates. No barrier of a metal precursor, or on a nitride, was checked. As a rough test of energies, one molecule's ligand exchanges in r²SCAN+rVV10 released this share of a whole cycle's measured heat, which includes the film's condensation: 72% for Al₂O₃. These checks, and any counts of repeated searches, are from calculations in our DFT code, another code. On our DFT code's structures for 81 cases, VASP's barriers and energies differed from that code's by a mean 0.016 eV in r²SCAN+rVV10 (1.4% of their mean size), by 0.009 eV or less in HSE06-D3(BJ) and RPBE (under 1%), and by 0.031 eV in rev-vdW-DF2 (3%). In the 38 quickest of 64 cases that were repeated whole, r²SCAN+rVV10's values differed by a median 0.013 eV (1%). But three of those searches ended with another path or site, and had values up to fourfold, or 1.5 eV, apart.", "In 97 random steps of this kind, searched with one potential, a second search with twice the tries found a path more than 0.1 eV lower, or one with no barrier, in 16, where barriers averaged 0.9 eV. Three slower ones hadn't ended, and neither search can find a mechanism that wasn't among its routes.", "In our DFT code, a finer k-mesh moved barriers and reaction energies by under 0.01 eV on average (under 1%), and by 0.17 eV at most.", "Energies are electronic ones, extrapolated to no smearing, with no zero-point, thermal or entropy terms and no spin–orbit coupling. They hold for this slab and coverage, and the slab's size wasn't varied for this case."], "doubts": ["Some of these results are doubtful; see the notes after them."], "reacting_bonds": {"site_and_mechanism": "at an OH bonded to two Hf and one Zr, with that group's own hydrogen", "bonds_to_form": ["H119–Cl128"], "bonds_to_break": ["O116–H119"], "bonds_free_to_break_or_stay": ["Hf107–Cl128", "Zr126–Cl128"]}, "outcome": "One saddle was found on the path. The path's largest rise is from the surface before the step to the products apart.", "values": [{"quantity": "barrier", "definition": "The energy of the saddle less that of the surface before the step.", "eV": {"r²SCAN+rVV10": 1.64, "HSE06-D3(BJ)": 1.7, "rev-vdW-DF2": 1.49, "RPBE": 1.41}, "agreement": "The slab's 3 methods with dispersion span 0.21 eV, or 13% of r²SCAN+rVV10's value.", "zero_point_term_to_add_eV": {"r²SCAN+rVV10": -0.13}}, {"quantity": "reverse barrier", "definition": "The energy of the saddle less that of the path's end.", "eV": {"r²SCAN+rVV10": 0.17, "HSE06-D3(BJ)": 0.17, "rev-vdW-DF2": 0.16, "RPBE": 0.17}, "agreement": "The slab's 3 methods with dispersion span 0.01 eV, or 6% of r²SCAN+rVV10's value.", "zero_point_term_to_add_eV": {"r²SCAN+rVV10": 0.0}}, {"quantity": "largest rise", "definition": "Each method's own largest rise from one state to a later one, between the reactants and the products, among the states that it calculated. In r²SCAN+rVV10 it's from the surface before the step to the products apart.", "eV": {"r²SCAN+rVV10": 2.14, "HSE06-D3(BJ)": 2.15, "rev-vdW-DF2": 1.89, "RPBE": 1.41}, "agreement": "The slab's 3 methods with dispersion span 0.26 eV, or 12% of r²SCAN+rVV10's value.", "zero_point_term_to_add_eV": {"r²SCAN+rVV10": -0.16}}, {"quantity": "reaction energy", "definition": "The energy of the products apart less that of the surface before the step. It's negative where the step releases energy. The surface after was relaxed from this path's end, and may not be in its lowest form.", "eV": {"r²SCAN+rVV10": 2.14, "HSE06-D3(BJ)": 2.15, "rev-vdW-DF2": 1.89, "RPBE": 1.18}, "agreement": "The slab's 3 methods with dispersion agree on the sign, and span 0.26 eV, or 12% of r²SCAN+rVV10's value. RPBE, without dispersion, has the same sign as r²SCAN+rVV10.", "zero_point_term_to_add_eV": {"r²SCAN+rVV10": -0.16}}, {"quantity": "reaction energy to the lowest product found", "definition": "The same equation's energy, to the lowest product of a separate search over sites and conformers, which a learned potential proposed and DFT relaxed. No path to that product was calculated. This case's series take this value. Its route or site, before it relaxed: at an OH bonded to two Hf and one Zr, with that group's own hydrogen. In it Hf102 is bonded to O81, O114, O104, O96, O110 and O90; O116 is bonded to Zr126, Hf91 and Hf107; Zr126 is bonded to O122, O116, Cl129 and Cl128.", "eV": {"r²SCAN+rVV10": 2.05, "HSE06-D3(BJ)": 2.05, "rev-vdW-DF2": 1.75, "RPBE": 0.81}, "agreement": "The slab's 3 methods with dispersion agree on the sign, and span 0.30 eV, or 15% of r²SCAN+rVV10's value. RPBE, without dispersion, has the same sign as r²SCAN+rVV10."}, {"quantity": "reaction energy before anything leaves", "definition": "The energy of the path's end less that of the surface before the step.", "eV": {"r²SCAN+rVV10": 1.48, "HSE06-D3(BJ)": 1.53, "rev-vdW-DF2": 1.33, "RPBE": 1.24}, "agreement": "The slab's 3 methods with dispersion agree on the sign, and span 0.20 eV, or 14% of r²SCAN+rVV10's value. RPBE, without dispersion, has the same sign as r²SCAN+rVV10.", "zero_point_term_to_add_eV": {"r²SCAN+rVV10": -0.13}}, {"quantity": "desorption energy of what leaves", "definition": "The energy of the products apart less that of the path's end. It includes the surface's relaxation afterwards, and no barrier to it was searched for.", "eV": {"r²SCAN+rVV10": 0.67, "HSE06-D3(BJ)": 0.62, "rev-vdW-DF2": 0.56, "RPBE": -0.06}, "agreement": "The slab's 3 methods with dispersion agree on the sign, and span 0.11 eV, or 16% of r²SCAN+rVV10's value. RPBE, without dispersion, has the opposite sign to r²SCAN+rVV10.", "zero_point_term_to_add_eV": {"r²SCAN+rVV10": -0.03}}], "rate_constants": {"about": "log₁₀ of rates in s⁻¹ over one saddle at one site, by harmonic transition-state theory. Each takes its method's energies, and r²SCAN+rVV10's quantum vibrations of the atoms that the zero-point terms cover, with those under 50 cm⁻¹ raised to that. The spread is that of the methods with dispersion. It isn't the whole error, since tunnelling, other paths, anharmonic motion and the other atoms' entropy are left out. None is given where a barrier is too low for the theory, or from a molecule that the method binds by under 3kT. They haven't been checked against measurements, and aren't rates of growth or etching.", "tables": [{"of": "From the surface before the step over the saddle. The products lie above this saddle, so the whole step can be far slower.", "rates": [{"celsius": 100, "log10_per_second": {"r²SCAN+rVV10": -7.2, "HSE06-D3(BJ)": -8.0, "rev-vdW-DF2": -5.2, "RPBE": -4.0}, "spread_in_decades": 2.8}, {"celsius": 200, "log10_per_second": {"r²SCAN+rVV10": -2.8, "HSE06-D3(BJ)": -3.5, "rev-vdW-DF2": -1.3, "RPBE": -0.3}, "spread_in_decades": 2.2}, {"celsius": 300, "log10_per_second": {"r²SCAN+rVV10": 0.0, "HSE06-D3(BJ)": -0.5, "rev-vdW-DF2": 1.3, "RPBE": 2.1}, "spread_in_decades": 1.8}, {"celsius": 400, "log10_per_second": {"r²SCAN+rVV10": 2.0, "HSE06-D3(BJ)": 1.6, "rev-vdW-DF2": 3.1, "RPBE": 3.8}, "spread_in_decades": 1.5}]}, {"of": "Backwards from the path's end over the saddle. The molecule can desorb instead, so this doesn't rank gases by how readily they react.", "rates": [{"celsius": 100, "log10_per_second": {"r²SCAN+rVV10": 10.5, "HSE06-D3(BJ)": 10.4, "rev-vdW-DF2": 10.5, "RPBE": null}, "spread_in_decades": 0.1}, {"celsius": 200, "log10_per_second": {"r²SCAN+rVV10": 11.0, "HSE06-D3(BJ)": 10.9, "rev-vdW-DF2": 11.0, "RPBE": null}, "spread_in_decades": 0.1}, {"celsius": 300, "log10_per_second": {"r²SCAN+rVV10": 11.3, "HSE06-D3(BJ)": 11.2, "rev-vdW-DF2": 11.3, "RPBE": null}, "spread_in_decades": 0.1}, {"celsius": 400, "log10_per_second": {"r²SCAN+rVV10": 11.5, "HSE06-D3(BJ)": 11.5, "rev-vdW-DF2": 11.5, "RPBE": null}, "spread_in_decades": 0.0}]}]}, "notes": ["HSE06-D3(BJ)'s exact exchange is on VASP's coarser grid (PRECFOCK = Fast). "], "states": {"about": "All of these are r²SCAN+rVV10's, unless a key names another method. An atom's number is its place in the cell, and a bonded neighbour is any atom within about 1.3 times the sum of the covalent radii, which at a saddle can be a mere contact. Energies count from the surface before the step, with any arriving gas far away. An imaginary wavenumber is from DFT's curvature along a direction that the optimiser's model gave, so its size is roughly a lower limit. Stiff vibrations are the harmonic ones above 1300 cm⁻¹, of the atoms around the reacting bonds alone. A slab's gap and edges are those of the whole thin slab at its k-points, surface states and underside included, so they aren't the material's own. Where a molecule has no bound empty level, its LUMO is a state of its box. The dipole is the whole cell's, and is positive where its positive end is on top. Bader's charges are from VASP's smooth valence density, in basins that critic2 found, and in tests lay up to 0.23 e from those of our DFT code (about 6% of Si's, and 10% of H's). ", "in_order": [{"state": "the surface before the step", "is": "a minimum", "energy_eV": 0.0, "lengths_Å": {"H119–Cl128": 2.81, "O116–H119": 0.97, "Hf107–Cl128": 2.58, "Zr126–Cl128": 2.71}, "stiff_vibrations_per_cm": [3701], "bonded_neighbours_Å": {"Hf107": "O83 2.03, O85 2.07, O109 2.09, O96 2.16, O114 2.16, O116 2.38, Cl128 2.58", "O116": "H119 0.97, Hf91 2.24, Hf107 2.38, Zr126 2.32", "H119": "O116 0.97", "Zr126": "O122 1.87, O96 2.20, O116 2.32, Cl129 2.38, Cl127 2.51, Cl128 2.71", "Cl128": "Hf107 2.58, Zr126 2.71"}, "bader_charges_e": {"Hf107": 2.61, "O116": -1.35, "H119": 0.65, "Zr126": 2.48, "Cl128": -0.7}, "gap_eV": {"r²SCAN+rVV10": 4.74, "HSE06-D3(BJ)": 5.79}, "band_edges_from_the_vacuum_eV": {"r²SCAN+rVV10": {"highest_filled": -7.78, "lowest_empty": -3.04}, "HSE06-D3(BJ)": {"highest_filled": -8.49, "lowest_empty": -2.7}}, "dipole_e_Å": -0.59}, {"state": "the path's start", "is": "a minimum", "energy_eV": 0.0, "lengths_Å": {"H119–Cl128": 2.81, "O116–H119": 0.97, "Hf107–Cl128": 2.57, "Zr126–Cl128": 2.71}}, {"state": "the saddle", "is": "a saddle", "energy_eV": 1.64, "lengths_Å": {"H119–Cl128": 1.34, "O116–H119": 1.78, "Hf107–Cl128": 3.02, "Zr126–Cl128": 2.98}, "angles_deg": {"O116–H119–Cl128": 133, "Hf107–Cl128–H119": 62, "Zr126–Cl128–H119": 63}, "imaginary_wavenumber_per_cm": 235, "stiff_vibrations_per_cm": [2178], "bonded_neighbours_Å": {"Hf107": "O83 1.97, O85 2.09, O109 2.09, O114 2.16, O96 2.17, O116 2.19, Cl128 3.02", "O116": "Zr126 2.12, Hf107 2.19, Hf91 2.22", "H119": "Cl128 1.34", "Zr126": "O122 1.85, O116 2.12, O96 2.27, Cl129 2.39, Cl127 2.53, Cl128 2.98", "Cl128": "H119 1.34, Zr126 2.98, Hf107 3.02"}, "bader_charges_e": {"Hf107": 2.61, "O116": -1.32, "H119": 0.41, "Zr126": 2.46, "Cl128": -0.42}, "gap_eV": {"r²SCAN+rVV10": 4.49, "HSE06-D3(BJ)": 5.54}, "dipole_e_Å": -0.53}, {"state": "the path's end", "is": "a minimum", "energy_eV": 1.48, "lengths_Å": {"H119–Cl128": 1.38, "O116–H119": 3.11, "Hf107–Cl128": 3.05, "Zr126–Cl128": 3.09}, "stiff_vibrations_per_cm": [1822], "bonded_neighbours_Å": {"Hf107": "O83 1.97, O109 2.06, O85 2.10, O116 2.17, O114 2.18, O96 2.21, Cl128 3.05", "O116": "Zr126 2.06, Hf91 2.16, Hf107 2.17", "H119": "Cl128 1.38", "Zr126": "O122 1.84, O116 2.06, O96 2.17, Cl129 2.49, Cl127 2.55, Cl128 3.09", "Cl128": "H119 1.38, Hf107 3.05, Zr126 3.09"}, "bader_charges_e": {"Hf107": 2.61, "O116": -1.3, "H119": 0.4, "Zr126": 2.46, "Cl128": -0.47}, "gap_eV": {"r²SCAN+rVV10": 4.45, "HSE06-D3(BJ)": 5.52}, "dipole_e_Å": -0.36}, {"state": "the surface after the step", "is": "a minimum", "bonded_neighbours_Å": {"Hf107": "O83 1.95, O109 2.07, O85 2.10, O116 2.13, O114 2.17, O96 2.19", "O116": "Zr126 2.07, Hf107 2.13, Hf91 2.21", "Zr126": "O122 1.85, O116 2.07, O96 2.25, Cl129 2.39, Cl127 2.54"}, "bader_charges_e": {"Hf107": 2.6, "O116": -1.31, "Zr126": 2.45}, "gap_eV": {"r²SCAN+rVV10": 4.27, "HSE06-D3(BJ)": 5.33}, "band_edges_from_the_vacuum_eV": {"r²SCAN+rVV10": {"highest_filled": -7.83, "lowest_empty": -3.56}, "HSE06-D3(BJ)": {"highest_filled": -8.56, "lowest_empty": -3.23}}, "dipole_e_Å": -0.62}, {"state": "the leaving gas", "is": "a molecule of HCl", "lengths_Å": {"H119–Cl128": 1.28}, "stiff_vibrations_per_cm": [2972], "bonded_neighbours_Å": {"H119": "Cl128 1.28", "Cl128": "H119 1.28"}, "bader_charges_e": {"H119": 0.29, "Cl128": -0.29}, "homo_lumo_gap_eV": {"r²SCAN+rVV10": 7.8, "HSE06-D3(BJ)": 8.31}}]}, "structures": {"about": "Positions in Å of the reacting groups and the atoms that hold them, with the vacuum along +z. The slab is periodic in its plane, so two bonded atoms may be printed a cell apart. The minima and saddles are r²SCAN+rVV10's.", "the path's start": "O83 0.43 9.98 13.63; O85 -2.44 10.84 13.91; Hf91 2.16 9.04 14.47; O96 0.73 12.36 15.25; Hf107 -0.74 10.79 15.08; O109 -1.54 8.88 15.31; O114 -1.70 12.71 15.36; O116 1.21 10.06 16.23; H119 1.01 9.37 16.88; O122 2.74 12.92 16.79; Zr126 1.19 12.07 17.39; Cl127 -0.08 14.22 17.65; Cl128 -1.24 10.90 17.61; Cl129 1.90 10.96 19.37", "the saddle": "O83 0.43 10.01 13.58; O85 -2.45 10.84 13.88; Hf91 2.11 9.08 14.58; O96 0.73 12.42 15.17; Hf107 -0.69 10.79 15.00; O109 -1.55 8.91 15.33; O114 -1.71 12.64 15.44; O116 1.02 10.11 16.21; H119 -0.23 9.74 17.42; O122 2.81 12.80 16.75; Zr126 1.28 11.91 17.31; Cl127 -0.09 14.01 17.66; Cl128 -1.23 10.45 17.96; Cl129 1.89 11.07 19.46", "the path's end": "O83 0.41 10.01 13.58; O85 -2.45 10.83 13.88; Hf91 2.11 9.09 14.58; O96 0.72 12.44 15.19; Hf107 -0.70 10.75 15.03; O109 -1.56 8.90 15.35; O114 -1.70 12.64 15.43; O116 1.05 10.14 16.15; H119 -0.52 10.65 18.78; O122 2.82 12.68 16.77; Zr126 1.22 11.89 17.23; Cl127 -0.05 14.06 17.63; Cl128 -1.60 10.84 17.94; Cl129 1.19 10.91 19.52"}, "notes_on_the_results": {"doubts": ["Another proposed path, which might be lower, came to nothing in DFT. It reacted in another way first."]}, "run_times": ["search for the lowest product with the learned potential PET-MAD and D3(BJ), 2 runs (129 to 131 atoms): 424 to 480 s each on 16 vCPUs (AMD EPYC).", "first guesses at the step's saddles with the learned potential PET-MAD and D3(BJ), 2 runs (129 to 131 atoms): 396 to 789 s each on 16 vCPUs (AMD EPYC).", "relaxations with a learned potential, and not DFT, 2 runs (127 to 129 atoms): 9 to 45 s each on one shared H100.", "checks of the proposed structures with the learned potential PET-MAD and D3(BJ), 3 runs (129 to 131 atoms): 32 to 145 s each on 8 vCPUs (AMD EPYC).", "r²SCAN+rVV10 relaxation in VASP, with the learned potential PET-MAD choosing the steps (126 atoms): 1,140 s on 16 vCPUs (Intel Xeon).", "r²SCAN+rVV10 single point in VASP, after a rough start in RPBE, 13 runs (126 to 129 atoms): 342 to 684 s each on 32 vCPUs (AMD EPYC, Intel Xeon).", "r²SCAN+rVV10 relaxation of a molecule in VASP, with the learned potential PET-MAD choosing the steps, 2 runs (2 to 5 atoms): 34 to 318 s each on 8 vCPUs (Intel Xeon).", "r²SCAN+rVV10 single point of a molecule in VASP, after a rough start in RPBE, 2 runs (2 to 5 atoms): 83 to 165 s each on 8 vCPUs (AMD EPYC, Intel Xeon).", "r²SCAN+rVV10 relaxation in VASP, with the learned potential PET-MAD choosing the steps, 9 runs (127 to 129 atoms): 603 to 1,114 s each on 32 vCPUs (AMD EPYC, Intel Xeon).", "search for the step's paths with the learned potential PET-MAD and D3(BJ) (129 atoms): 6,033 s on 16 vCPUs (AMD EPYC).", "searches for saddles and their ends with a learned potential, and not DFT, 3 runs (129 atoms): 22 to 125 s each on one shared H100.", "turning groups about their bonds, with no energies: 4 s on 4 vCPUs (AMD EPYC).", "r²SCAN+rVV10 search for saddles and their ends in VASP, with the learned potential PET-MAD choosing the steps (129 atoms): 28,754 s on 32 vCPUs (Intel Xeon).", "rev-vdW-DF2 single point in VASP, after a rough start in RPBE, 5 runs (127 to 129 atoms): 307 to 1,254 s each on 16 vCPUs (AMD EPYC, Intel Xeon).", "RPBE single point in VASP, after a rough start in RPBE, 5 runs (127 to 129 atoms): 348 to 470 s each on 16 vCPUs (AMD EPYC, Intel Xeon).", "HSE06-D3(BJ) single point in VASP, after a rough start in RPBE, 5 runs (127 to 129 atoms): 1,318 to 5,693 s each on 32 vCPUs (AMD EPYC).", "rev-vdW-DF2 single point of a molecule in VASP, after a rough start in RPBE (2 atoms): 35 s on 8 vCPUs (AMD EPYC).", "RPBE single point of a molecule in VASP, after a rough start in RPBE (2 atoms): 19 s on 8 vCPUs (AMD EPYC).", "HSE06-D3(BJ) single point of a molecule in VASP, after a rough start in RPBE (2 atoms): 30 s on 8 vCPUs (Intel Xeon).", "r²SCAN+rVV10 force constants by finite differences in VASP, 4 runs (127 to 129 atoms): 7,587 to 11,177 s each on 32 vCPUs (AMD EPYC, Intel Xeon).", "r²SCAN+rVV10 force constants by finite differences in VASP (2 atoms): 285 s on 8 vCPUs (AMD EPYC)."]}